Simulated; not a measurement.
{"formula": "ScRuPdSn", "space_group": "F-43m", "property": "magnetic moments under pressure", "method": {"name": "r²SCAN, from cells of slightly less and more volume with the shape and atoms relaxed, at 0 K", "program": "dft", "known_error": "In our tests of r²SCAN on three strongly magnetic metals, the net moment's fall with pressure was within 12% of the measured one in two of them, but three times too small in YFe₂, and in 29 crystals whose d ln m/d ln V was 1 or more, another meta-GGA found no magnetic order in half, and typically differed by a factor of two in the rest."}, "notes": ["The values leave out spin–orbit coupling."], "caution": "Some of these results are doubtful; see the notes after them.", "values": {"log_moment_slope_with_log_volume": null, "hydrostatic_bulk_modulus_GPa": 159}, "structure": {"cell": {"a": 6.451}, "sites": [["Sc", "4a", 0, 0, 0], ["Ru", "4c", 0.25, 0.25, 0.25], ["Pd", "4d", 0.75, 0.75, 0.75], ["Sn", "4b", 0.5, 0.5, 0.5]], "relaxed_in": "r²SCAN", "starting_structure": "a calculated one from the Open Quantum Materials Database"}, "ground_state": {"method": "r²SCAN", "program": "dft", "energy_above_hull_meV_per_atom": 57, "magnetic_order": "ferromagnetic", "kind_of_order_is_decided_in_this_method": false}, "notes_on_the_results": {"notes": ["With 2% less and more volume (steps of 0.02 in ln V), and the shape and atoms relaxed, in the same magnetic order, the pressure changes by +3.33 and −3.02 GPa, which is a bulk modulus of 159 GPa.", "The moments are too weak for a slope, at 0.044 μB per atom. From the squeezed cell to the stretched one, the integral of the spin density's size is 0.019, 0.044 and 0.065 μB per atom.", "In this method a strain lowers the structure's energy, so it is mechanically unstable, and these results are for it with its symmetry kept.", "The remaining notes are on the crystal's structure and ground state.", "The magnetic order is undecided, since the lowest states are too close to rank with confidence. DFT often gives a metal weak moments that the real one lacks, so this one's may not be real."]}, "run_times": {"this_property": ["r²SCAN relaxation in a fixed cell, 4 runs (4 atoms, 15×15×15 k-mesh, spin-polarised, 1 step): 7 to 18 s each on 16 vCPUs, summing to 46 s."]}}